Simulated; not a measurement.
{"material": "amorphous Hf₈₄Zr₁₆ oxide", "family": "amorphous high-κ oxides", "design": {"base": "Hf", "second": "Zr", "second_percent": 16, "third": null, "third_percent": 0, "fourth": null, "fourth_percent": 0, "nitrogen": 0}, "nominal_atomic_percent": {"Hf": 28.0, "O": 66.67, "Zr": 5.33}, "method": "One cell of this glass, which learned potentials quenched from the melt and DFT then relaxed. One cell's values scatter about the glass's. Springs kept the hot anions from pairing. So fast a quench leaves more disorder than a real glass has, and the composition may really crystallise or unmix. VASP then calculated the cells in r²SCAN+rVV10 at one k-point, without spin. A learned potential proposes how the ions follow a strain or a field, and directions in which it slides are pinned. That can leave one cell's modulus a fifth too high. The moduli are Voigt's averages, an upper bound. Neighbours are counted within 1.32 times the cation's usual distance to its three nearest anions, and their means are over the cations. The mean bond length averages each kind of bond's median. The formation energy is from the elements' crystals and molecules, with no correction. The electrons' responses are plain r²SCAN's. The spectrum is of independent electrons on a finer mesh, with the empty bands raised by HSE06's shift. Tauc's line is fitted where α is 30,000 to 200,000 per cm, and no gap is given where it ends well below the cells' lowest transitions. The index is at 633 nm, from ε∞ in a finite field, with that spectrum's dispersion.", "check_against_measurements": {"summary": "Against measurements on dense films and bulk glasses of oxides and oxynitrides, this method's mean error, and its root-mean-square error in a change, were: density 1% low and 5% (45 cases); Young's modulus 18% low and 21% (29 cases); index 1% high and 3% (34 cases); dielectric constant κ 3% low and 37% (76 cases); Tauc gap 13% low and 23% (31 cases, and 1 with no value). Over amorphous materials of all sorts, they were 1% high and 2% for 50 bond lengths, and 1% high and 13% for 53 coordination numbers. No formation energy or thermal conductivity was compared.", "properties": {"density": {"bar": "met", "least_change_taken_as_resolved": "12%"}, "Young's modulus": {"bar": "missed, with an error in a change of 21% (23% among films), against a bar of 11% and 64% for predicting no change", "least_change_taken_as_resolved": "26%"}, "refractive index": {"bar": "missed, with an error in a change of 4.1% among films, against a bar of 3.5% and 19% for predicting no change", "least_change_taken_as_resolved": "7%"}, "dielectric constant κ": {"bar": "missed, with an error in a change of 37% (45% among films), against a bar of 15% and 90% for predicting no change", "least_change_taken_as_resolved": "57%"}, "Tauc gap": {"bar": "missed, with an error in a change of 23%, against a bar of 9% and 39% for predicting no change", "least_change_taken_as_resolved": "26%"}, "mean bond length": {"bar": "missed, with an error in a change of 2.7% among films, against a bar of 2% and 22% for predicting no change", "least_change_taken_as_resolved": "4%"}, "mean coordination number": {"bar": "missed, with an error in a change of 13% (15% among films), against a bar of 10% and 69% for predicting no change", "least_change_taken_as_resolved": "17%"}}}, "atoms_in_the_cell": {"Hf": 28, "O": 68, "Zr": 6}, "density_g_per_cm3": 8.928, "youngs_modulus_gpa": 132.107, "mean_coordination": 6.559, "mean_bond_length_angstrom": 2.119, "formation_energy_ev_per_atom": -3.701, "static_dielectric_constant": 20.428, "refractive_index": 2.13, "tauc_gap_ev": 5.171, "bulk_modulus_gpa": 143.104, "shear_modulus_gpa": 49.069, "electronic_dielectric_constant": 4.4, "hse06_gap_between_levels_at_gamma_ev": 5.025, "failures": [], "structure_from_the_learned_potential": {"cubic_cell_side_angstrom": 10.745, "positions_angstrom": {"Hf": [[6.369, 6.901, 7.683], [2.429, 2.35, 7.588], [0.654, 1.943, 4.071], [0.962, 9.226, 4.166], [0.412, 10.479, 7.288], [5.911, 3.222, 6.762], [8.261, 5.652, 10.025], [2.373, 0.238, 9.962], [3.345, 10.193, 2.106], [3.847, 6.962, 3.662], [6.193, 7.46, 0.841], [8.563, 1.018, 5.765], [3.376, 5.12, 0.976], [7.987, 2.356, 9.344], [8.741, 3.308, 1.77], [0.522, 4.64, 10.053], [8.271, 5.414, 4.548], [0.468, 5.471, 2.351], [3.868, 0.841, 5.006], [5.844, 3.65, 3.252], [10.139, 3.624, 6.996], [8.486, 9.186, 8.715], [6.911, 0.244, 2.597], [3.184, 8.625, 7.567], [10.321, 0.286, 0.881], [9.034, 8.398, 1.903], [0.649, 7.918, 10.102], [3.17, 5.46, 8.39]], "O": [[10.501, 8.821, 8.33], [1.116, 4.446, 5.966], [6.57, 1.202, 6.08], [2.156, 6.146, 10.22], [2.362, 8.934, 9.417], [4.903, 0.204, 3.314], [10.318, 6.323, 9.57], [2.695, 8.634, 3.287], [6.026, 2.6, 8.823], [1.803, 6.925, 7.764], [9.14, 1.882, 0.196], [7.137, 8.839, 10.324], [1.625, 3.606, 3.512], [4.3, 6.871, 7.514], [9.756, 4.53, 3.367], [7.095, 6.659, 5.762], [4.212, 9.908, 6.164], [4.346, 1.628, 6.945], [4.591, 5.083, 3.991], [1.597, 10.138, 0.973], [6.448, 4.933, 7.647], [2.326, 0.203, 7.818], [7.075, 9.033, 6.901], [3.615, 0.928, 0.789], [4.11, 4.472, 9.9], [0.406, 0.495, 9.73], [6.265, 6.352, 9.911], [7.358, 4.783, 2.672], [1.505, 8.959, 6.193], [7.365, 2.171, 2.935], [7.274, 0.253, 8.99], [7.839, 10.419, 4.369], [6.953, 8.76, 2.422], [9.124, 10.695, 7.326], [2.277, 2.087, 5.496], [2.38, 6.014, 2.528], [4.691, 9.063, 0.971], [6.931, 3.941, 5.107], [4.723, 6.462, 1.751], [10.706, 0.106, 5.226], [9.495, 3.961, 8.98], [8.13, 6.793, 0.919], [1.464, 4.157, 8.358], [5.047, 9.009, 8.548], [2.715, 6.262, 5.23], [3.757, 4.033, 6.982], [0.402, 7.263, 4.257], [1.521, 4.187, 0.993], [8.206, 7.182, 8.517], [6.198, 1.149, 0.73], [5.241, 8.109, 4.397], [9.608, 5.477, 6.168], [2.767, 2.267, 9.578], [8.465, 10.455, 1.501], [9.782, 9.086, 10.699], [7.508, 3.821, 0.012], [0.427, 1.908, 7.396], [8.29, 2.602, 7.267], [4.589, 3.527, 1.56], [0.094, 7.199, 1.362], [4.626, 2.695, 4.641], [10.453, 9.633, 2.702], [2.194, 0.362, 3.693], [9.821, 4.725, 0.796], [8.546, 7.319, 3.736], [10.383, 1.825, 2.353], [4.54, 0.557, 9.258], [9.783, 2.558, 5.179]], "Zr": [[0.79, 6.457, 6.039], [2.953, 4.161, 4.913], [4.682, 2.47, 10.441], [5.744, 10.248, 10.424], [5.618, 10.729, 7.486], [7.099, 8.435, 4.753]]}}, "structure_relaxed_by_dft": {"cubic_cell_side_angstrom": 10.725, "positions_angstrom": {"Hf": [[6.356, 6.91, 7.652], [2.427, 2.341, 7.571], [0.658, 1.925, 4.063], [0.966, 9.21, 4.159], [0.398, 10.466, 7.302], [5.892, 3.223, 6.731], [8.233, 5.625, 10.0], [2.377, 0.249, 9.943], [3.346, 10.192, 2.117], [3.829, 6.959, 3.663], [6.184, 7.431, 0.855], [8.563, 1.02, 5.753], [3.355, 5.096, 0.993], [7.971, 2.329, 9.315], [8.727, 3.289, 1.766], [0.5, 4.601, 10.037], [8.257, 5.416, 4.526], [0.447, 5.477, 2.352], [3.875, 0.848, 5.01], [5.834, 3.654, 3.258], [10.125, 3.631, 6.97], [8.487, 9.169, 8.746], [6.901, 0.241, 2.571], [3.182, 8.62, 7.567], [10.305, 0.284, 0.857], [9.025, 8.385, 1.88], [0.664, 7.856, 10.025], [3.161, 5.441, 8.386]], "O": [[10.485, 8.775, 8.3], [1.119, 4.463, 5.963], [6.552, 1.203, 6.051], [2.137, 6.114, 10.21], [2.384, 8.922, 9.436], [4.898, 0.224, 3.306], [10.279, 6.282, 9.533], [2.665, 8.601, 3.226], [6.016, 2.579, 8.771], [1.793, 6.93, 7.805], [9.153, 1.884, 0.176], [7.122, 8.826, 10.337], [1.63, 3.577, 3.509], [4.29, 6.866, 7.535], [9.73, 4.495, 3.351], [7.075, 6.652, 5.73], [4.194, 9.886, 6.162], [4.334, 1.622, 6.93], [4.594, 5.09, 4.004], [1.591, 10.233, 0.999], [6.427, 4.936, 7.628], [2.327, 0.186, 7.8], [7.036, 9.015, 6.878], [3.672, 0.903, 0.763], [4.105, 4.462, 9.891], [0.391, 0.455, 9.645], [6.242, 6.341, 9.908], [7.334, 4.799, 2.66], [1.48, 8.911, 6.188], [7.344, 2.174, 2.923], [7.26, 0.242, 8.983], [7.827, 10.423, 4.35], [6.949, 8.751, 2.431], [9.095, 10.667, 7.324], [2.274, 2.087, 5.491], [2.369, 5.953, 2.573], [4.684, 9.042, 1.004], [6.938, 3.932, 5.093], [4.682, 6.456, 1.753], [10.678, 0.11, 5.227], [9.464, 3.937, 8.962], [8.121, 6.776, 0.915], [1.46, 4.139, 8.339], [5.051, 8.996, 8.557], [2.719, 6.283, 5.258], [3.747, 4.022, 6.975], [0.402, 7.236, 4.229], [1.495, 4.172, 1.001], [8.175, 7.183, 8.519], [6.222, 1.148, 0.703], [5.223, 8.122, 4.376], [9.592, 5.478, 6.147], [2.763, 2.267, 9.566], [8.463, 10.433, 1.49], [9.774, 9.061, 10.654], [7.469, 3.786, 0.006], [0.425, 1.906, 7.374], [8.279, 2.586, 7.244], [4.576, 3.516, 1.571], [0.12, 7.192, 1.326], [4.626, 2.709, 4.657], [10.453, 9.604, 2.682], [2.195, 0.343, 3.712], [9.778, 4.723, 0.79], [8.554, 7.314, 3.715], [10.355, 1.812, 2.351], [4.526, 0.563, 9.219], [9.78, 2.567, 5.167]], "Zr": [[0.784, 6.489, 6.041], [2.939, 4.17, 4.909], [4.704, 2.473, 10.419], [5.694, 10.211, 10.395], [5.63, 10.72, 7.469], [7.091, 8.434, 4.727]]}}, "run_times": ["melt and quench on the learned potential PET-MAD-S 1.6 (with VASP's single points, to correct its pressure), 6 runs (99 to 102 atoms): 6,706 to 7,341 s each on 4 vCPUs (AMD EPYC).", "r²SCAN+rVV10 relaxation in VASP, 6 runs (99 to 102 atoms): 318 to 1,533 s each on 16 vCPUs (AMD EPYC).", "r²SCAN response to a field in VASP, 4 runs (99 to 102 atoms): 930 to 1,986 s each on 16 vCPUs (AMD EPYC, Intel Xeon).", "r²SCAN+rVV10 force constants in VASP, 4 runs (99 to 102 atoms): 448 to 720 s each on 16 vCPUs (AMD EPYC).", "r²SCAN+rVV10 elastic constants in VASP, 6 runs (99 to 102 atoms): 886 to 2,136 s each on 16 vCPUs (AMD EPYC, Intel Xeon).", "HSE06 levels in VASP, 4 runs (99 to 102 atoms): 185 to 259 s each on 16 vCPUs (AMD EPYC).", "r²SCAN optical spectrum in VASP, 4 runs (99 to 102 atoms): 508 to 580 s each on 16 vCPUs (AMD EPYC, Intel Xeon)."]}